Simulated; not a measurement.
{"formula": "C17H11Br2NO2", "space_group": "P-1", "property": "Bader charges", "method": {"name": "r²SCAN+rVV10, with Bader's analysis of the density", "program": "our DFT code", "known_error": "In our tests on over 100 crystals, our DFT code's and VASP's mean charges of an element differed by 0.01 e in the median, and by about 0.3 e at most, in perchlorates, where our DFT code's match a calculation with all the electrons."}, "notes": ["Sites are numbered by element in the order of the structure's list, and are given only where an element's atoms differ by 0.05 e or more.", "A Bader charge is not an oxidation state: in a salt it's usually smaller, and in an alloy it also counts how the atoms share the space.", "Our own script averages the atoms' charges, and gives any maximum of the density on a bond between two like atoms of a non-metal or metalloid to those atoms."], "caution": "The crystal's structure or ground state is in some doubt; see the notes after the results.", "structure": {"cell": {"a": 8.543, "b": 8.838, "c": 9.953, "alpha": 94.83, "beta": 97.95, "gamma": 106.27}, "sites": [["C", "2i", 0.0032, 0.2353, -0.0046], ["C", "2i", 0.0529, 0.1416, 0.2529], ["C", "2i", 0.0816, 0.8034, 0.7862], ["C", "2i", 0.1074, 0.7574, 0.9159], ["C", "2i", 0.1377, 0.1799, 0.0344], ["C", "2i", 0.1626, 0.1321, 0.1632], ["C", "2i", 0.1965, 0.4267, 0.6348], ["C", "2i", 0.2416, 0.4974, 0.5206], ["C", "2i", 0.3044, 0.0669, 0.2061], ["C", "2i", 0.2809, 0.4879, 0.7666], ["C", "2i", 0.3757, 0.6348, 0.5413], ["C", "2i", 0.4082, 0.129, 0.4575], ["C", "2i", 0.4143, 0.6262, 0.7886], ["C", "2i", 0.4478, 0.1706, 0.764], ["C", "2i", 0.4397, 0.7243, 0.3114], ["C", "2i", 0.4592, 0.7365, 0.4501], ["C", "2i", 0.4582, 0.6979, 0.6759], ["H", "2i", 0.0174, 0.7295, 0.1058], ["H", "2i", 0.072, 0.1049, 0.3535], ["H", "2i", 0.1659, 0.7965, 0.7152], ["H", "2i", 0.2139, 0.7179, 0.9487], ["H", "2i", 0.1727, 0.4469, 0.4198], ["H", "2i", 0.2219, 0.1702, 0.9641], ["H", "2i", 0.2581, 0.9476, 0.2343], ["H", "2i", 0.2425, 0.4296, 0.8531], ["H", "2i", 0.3745, 0.0597, 0.1232], ["H", "2i", 0.3376, 0.0868, 0.6995], ["H", "2i", 0.4787, 0.6751, 0.8914], ["O", "2i", 0.3123, 0.0111, 0.4879], ["O", "2i", 0.4724, 0.1761, 0.888], ["N", "2i", 0.4171, 0.1623, 0.3262], ["Br", "2i", 0.0114, 0.2418, 0.6079], ["Br", "2i", 0.2689, 0.5627, 0.198]], "relaxed_in": "r²SCAN+rVV10", "starting_structure": "a measured one from the Crystallography Open Database"}, "values": {"mean_charges_e": {"C": 0.17, "H": 0.08, "O": -1.19, "N": -1.31, "Br": -0.03}, "charges_of_unlike_sites_e": {"C1": -0.06, "C2": -0.05, "C3": -0.05, "C4": -0.05, "C5": -0.04, "C6": -0.02, "C7": -0.1, "C8": 0.03, "C9": 0.35, "C10": 0.01, "C11": 0.01, "C12": 1.51, "C13": 0.02, "C14": 1.02, "C15": -0.09, "C16": 0.02, "C17": 0.37, "H1": 0.05, "H2": 0.06, "H3": 0.05, "H4": 0.06, "H5": 0.11, "H6": 0.07, "H7": 0.07, "H8": 0.08, "H9": 0.08, "H10": 0.13, "H11": 0.11, "O1": -1.22, "O2": -1.17, "Br1": -0.05, "Br2": 0.0}, "mean_basin_volumes_Å3": {"C": 10.0, "H": 6.1, "O": 17.8, "N": 11.5, "Br": 33.4}}, "ground_state": {"method": "r²SCAN+rVV10", "program": "our DFT code", "energy_above_hull_meV_per_atom": 289, "magnetic_order": "none"}, "notes_on_the_results": {"notes": ["The remaining notes are on the crystal's structure and ground state.", "Its volume ends 5% smaller than in the measured structure from which it began. The calculation leaves out thermal and zero-point expansion.", "In our tests on crystals of molecules, so narrow a gap in r²SCAN+rVV10 was typically 25 to 40% narrower than HSE06's, which may itself be too narrow."]}, "run_times": {"this_property": ["Our DFT code, r²SCAN+rVV10 single point with Bader charges (66 atoms, 64 k-points): 45 s on 16 vCPUs (AMD EPYC)."]}}